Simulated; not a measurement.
{"formula": "Al2O3", "space_group": "Pbcn", "property": "point defect", "of": {"defect": "Dy on Al's site"}, "method": {"name": "HSE06 supercell at one k-point, with the atoms held where r²SCAN left them after a search in PBEsol, and corrected for its size, with the 4f electrons of Dy held in the core, as many as Dy³⁺ has", "program": "VASP 6.6.1, with our DFT code for the band gap and the permittivities, and pydefect 0.10.1 for the correction", "known_error": "This sort of defect wasn't checked systematically, but donors' levels deeper than 0.1 eV were 0.3 eV from measured ones on average, and anion vacancies' 0.5 eV; any level at which the 4f shell of Dy gains or loses an electron is missing, and so is any charge that needs one; it binds localised holes less deeply than our study in r²SCAN, by up to 2 eV in the widest gaps."}, "notes": ["Charges from +2 to −2 were calculated, in a supercell of 80 atoms whose images lie 9.6 Å apart. There, at one mean-value k-point, away from Γ, VASP relaxed 18 defect structures with PBEsol, and then, with r²SCAN, the best at each charge that the defect held. A relaxation stops, often at its first step in the second functional, once it is predicted to gain under 4 meV more in the first or 8 meV in the second, and that gain is counted. One that runs out of steps may have up to 50 meV left. The size correction (after Kumagai and Oba) uses a static permittivity of 9.9 to 13.8 by axis.", "The 4f electrons of Dy are held in the core, so any band edge, level or trapping that they would bring is left out.", "An electron that might trap itself beside it wasn't sought. Only the nearest neighbours are listed, so longer bonds may be left out.", "The remaining notes are on the crystal's structure and ground state.", "The gap in r²SCAN is typically 20 to 30% too narrow, by our tests."], "caution": "Some of these results are doubtful; see the notes after them.", "structure": {"cell": {"a": 7.018, "b": 4.798, "c": 4.939}, "sites": [["Al", "8d", 0.1093, 0.2479, 0.031], ["O", "4c", 0, 0.9501, 0.25], ["O", "8d", 0.1541, 0.393, 0.3981]], "relaxed_in": "r²SCAN", "starting_structure": "a calculated one from the Materials Project"}, "values": {"host_band_gap_eV": 7.49, "stable_charges": [1, 0], "transition_levels": [{"charges": "+1/0", "above_valence_band_eV": 0.63, "below_conduction_band_eV": 6.86}]}, "ground_state": {"method": "r²SCAN", "program": "our DFT code", "energy_above_hull_meV_per_atom": 101, "magnetic_order": "none"}, "notes_on_the_results": {"notes": ["VASP then ran HSE06 on two of the defect's structures and on the perfect cell, with the atoms held. Those are the states that were stable in r²SCAN or might become so, and the hybrid hasn't tested any other charge. The valence-band top is the perfect cell's highest level, moved by r²SCAN's step from its k-point to the true top, and the gap of 7.5 eV is HSE06's by our DFT code.", "As the Fermi level rises through the gap, the defect's charge goes from +1 to 0. (+1/0) lies 0.63 eV above the valence-band top and 6.86 eV below the conduction-band bottom. No negative state was found to be stable in the gap.", "Counting from the valence-band top, the study from r²SCAN's energies, in the same gap, has (+1/0) at 1.33 eV. That study's energy at a charge of +1 isn't plain r²SCAN's, whose self-interaction tends to spread a carrier. The trapped hole's energy is taken from its orbital, as calculated in the same structure without that carrier.", "At a charge of 0, it has 6 O at 2.09 to 2.37 Å, where Al had 6 O at 1.85 to 2.01 Å, and lies 0.3 Å off the site. At a charge of +1, with one unpaired electron and 81% of the atoms' spin on two O, it has 7 O at 2.09 to 2.53 Å, where Al had 6 O at 1.85 to 2.01 Å, and lies 0.3 Å off the site.", "With self-interaction taken out, the study in r²SCAN traps a hole 1.33 eV from the valence-band top, at a charge of +1. Methods can differ by half an eV or more on such a carrier, even on one structure.", "HSE06 often makes so wide a gap too narrow, by a few tenths of an eV or, in the widest, by over 2 eV, so levels may lie further from one edge or both than is given, and one just inside the true gap may be missed.", "The remaining notes are on the crystal's structure and ground state.", "The crystal lies 101 meV per atom above another structure of this formula, a measured one (COD 2300448) in space group R-3c."]}, "run_times": {"this_property": ["Our DFT code, r²SCAN single point (20 atoms, 72 k-points): 9 s on 4 vCPUs (Intel Xeon Platinum 8375C).", "Our DFT code, HSE06 single point (20 atoms, 32 k-points): 9 s on 16 vCPUs (AMD EPYC).", "Our DFT code, r²SCAN single point with band energies (20 atoms, 96 k-points, bands at 4 k-points): 6 s on 16 vCPUs (AMD EPYC).", "Our DFT code, r²SCAN DFPT Γ-point phonons, permittivity and Born charges with their ground state (20 atoms, 72 k-points, further k-points of its own for the field's response): 20 s on 16 vCPUs (AMD EPYC).", "pydefect, finite-size charge corrections, 26 runs: 2 to 4 s each on 4 vCPUs (AMD EPYC), summing to 78 s.", "Its runs, timed or not, include those on the perfect crystal, and the semilocal search for the defect's structures."]}}